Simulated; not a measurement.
{"formula": "NaTbSe2", "space_group": "R-3m", "property": "Bader charges", "method": {"name": "r²SCAN+rVV10, with Bader's analysis of the density", "program": "our DFT code", "known_error": "In our tests on ten compounds of lanthanides with 4f in the core, our DFT code's charge on the lanthanide was 0.03 to 0.08 e higher than VASP's, and no other element's differed by more."}, "notes": ["A Bader charge is not an oxidation state: in a salt it's usually smaller, and in an alloy it also counts how the atoms share the space.", "Our own script averages the atoms' charges, and gives any maximum of the density on a bond between two like atoms of a non-metal or metalloid to those atoms.", "The remaining notes are on the crystal's structure and ground state.", "Tb is calculated as trivalent, with its 4f electrons held in the core, so their moment and levels are left out. Its PAW file is pslibrary's, regenerated with an added f projector that was set by agreement with VASP.", "The gap in r²SCAN+rVV10 is usually too narrow, but the 4f levels that are left out, above all Pr's and Tb's, can really lie inside a wide gap, and make the real one narrower still."], "values": {"mean_charges_e": {"Na": 0.86, "Tb": 1.88, "Se": -1.37}, "mean_basin_volumes_Å3": {"Na": 9.5, "Tb": 16.8, "Se": 37.4}}, "structure": {"cell": {"a": 4.122, "c": 20.594}, "sites": [["Na", "3a", 0, 0, 0], ["Tb", "3b", 0, 0, 0.5], ["Se", "6c", 0, 0, 0.2446]], "relaxed_in": "r²SCAN+rVV10", "starting_structure": "a calculated one from the Materials Project"}, "ground_state": {"method": "r²SCAN+rVV10", "program": "our DFT code", "energy_above_hull_meV_per_atom": 0, "magnetic_order_without_4f_moments": "none"}, "run_times": {"this_property": ["Our DFT code, r²SCAN+rVV10 single point with Bader charges (4 atoms, 392 k-points): 8 s on 4 vCPUs (AMD EPYC)."]}}